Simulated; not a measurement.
{"series": "Knocking Cl, kicked with any ligands of its own, off hydroxylated monoclinic HfO₂(-111), with 2.3 terminal OH and 2.3 bridging OH per nm², along the normal, after a modification (1 in the cell, or 0.8 per nm²)", "what_changes": "the modifier, and with it the site", "about": "These values are gathered from the members' own records, and the series may have further members that aren't given here. A pair of members is compared in the methods that have both. The methods disagree on it if two put it in opposite orders, each by more than any stated margin, and it's otherwise too close to tell if one is within that margin. Signs are counted likewise. A percentage is null where the mean size is within the margin. Agreement between methods doesn't show that they're right.", "quantities": [{"quantity": "the least kick that takes it off, in eV", "methods_and_checks": ["Molecular dynamics in r²SCAN in VASP, on few k-points, with each threshold found to within 3%. Where surfaces are compared, each has one site, chosen for its few bonds to the host, and beside a foreign atom if any is. It needn't be the easiest site. A group's atoms all get the same velocity, and the threshold for a recoil of just one of them could be quite different. A sample was searched again in other functionals. Three thresholds in r²SCAN were checked against electron-beam damage. A threshold's largest part is the energy to free an atom, which was checked by 24 elements' cohesive energies, without zero-point or spin–orbit terms. In r²SCAN those are a mean of 0.36 eV (6%) off, and the differences between elements 0.51 eV (25%), of which 94% have the right sign. The three thresholds meet the marks that were set beforehand, and those differences miss theirs, of 20%. Neither check has a surface of this sort, so it's unchecked."], "members": [{"member": "OH replaced by Cl: Cl from atom 123, with 3 bonds to Hf", "note": "Its own record lists doubts.", "r²SCAN": 6.1}, {"member": "added HCl: Cl from atom 126, with 1 bond to Hf", "note": "Its own record lists doubts.", "r²SCAN": 6.03}]}, {"quantity": "the frozen removal energy, in eV", "methods_and_checks": ["In VASP, on few k-points. The energy to take the kicked atoms far away with every atom frozen, theirs and the slab's, as single points on the r²SCAN structure. The slab and the free atoms are each neutral, and each the lowest that a few starting spins led to. The other methods start from r²SCAN's electronic states, and only rVV10 has long-range dispersion. Nothing relaxes, so it's more than a desorption energy. It can't be measured."], "members": [{"member": "OH replaced by Cl: Cl from atom 123, with 3 bonds to Hf", "note": "Its own record lists doubts.", "r²SCAN": 5.51, "r²SCAN+rVV10": 5.63, "PBEsol": 5.58, "RPBE": 5.03, "HSE06": 5.41}, {"member": "added HCl: Cl from atom 126, with 1 bond to Hf", "note": "Its own record lists doubts.", "r²SCAN": 5.5, "r²SCAN+rVV10": 5.6, "PBEsol": 5.61, "RPBE": 5.08, "HSE06": 5.42}], "agreement": {"margin": 0.1, "all methods": {"on_each_member's_sign": {"agree": 2, "disagree": 0}, "on_each_pair's_order": {"agree": 0, "disagree": 0, "too_close_to_tell": 1}}, "r²SCAN+rVV10 against r²SCAN": {"on_each_member's_sign": {"agree": 2, "disagree": 0}, "on_each_pair's_order": {"agree": 0, "disagree": 0, "too_close_to_tell": 1}, "mean_difference": 0.11, "mean_absolute_difference_as_percent_of_the_mean_size": 2.0, "mean_absolute_difference_in_changes_between_members_as_percent_of_their_mean_size": null}, "PBEsol against r²SCAN": {"on_each_member's_sign": {"agree": 2, "disagree": 0}, "on_each_pair's_order": {"agree": 0, "disagree": 0, "too_close_to_tell": 1}, "mean_difference": 0.09, "mean_absolute_difference_as_percent_of_the_mean_size": 1.6, "mean_absolute_difference_in_changes_between_members_as_percent_of_their_mean_size": null}, "RPBE against r²SCAN": {"on_each_member's_sign": {"agree": 2, "disagree": 0}, "on_each_pair's_order": {"agree": 0, "disagree": 0, "too_close_to_tell": 1}, "mean_difference": -0.45, "mean_absolute_difference_as_percent_of_the_mean_size": 8.2, "mean_absolute_difference_in_changes_between_members_as_percent_of_their_mean_size": null}, "HSE06 against r²SCAN": {"on_each_member's_sign": {"agree": 2, "disagree": 0}, "on_each_pair's_order": {"agree": 0, "disagree": 0, "too_close_to_tell": 1}, "mean_difference": -0.09, "mean_absolute_difference_as_percent_of_the_mean_size": 1.6, "mean_absolute_difference_in_changes_between_members_as_percent_of_their_mean_size": null}}}]}